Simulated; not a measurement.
{"step": "MoO(NH2)Cl2* → MoO(HCl)(NH)Cl*", "face": "β-Mo₂N(001)", "about": "Part of a network of reactions for the thermal atomic layer deposition of Mo2N on itself. The slab was cut from the crystal at rev-vdW-DF2's lattice (a = 4.244, c = 7.987 Å), and is 10.3 Å thick, with its lowest 67% of atoms held and Mo and N outermost. In rev-vdW-DF2 it had the lowest surface energy of 12 endings with the film's own formula, of 8 low-index faces that aren't polar, each in its smallest cell. In rev-vdW-DF2's tests of this slab with Cl, CO and an adatom, a finer k-mesh than the energies' moved an energy of adsorption by up to 0.03 eV (1.3%), a wider cell (where the site was the same) by 0.01 eV (0.4%), and more held layers by 0.01 eV (0.6%), where the percentages are of those energies' mean size. In rev-vdW-DF2 3.5% of the bulk crystal's phonon modes are imaginary, down to 125i cm⁻¹, so it may distort, though this slab didn't. By that functional's static energies this ending would take up more N wherever the film is stable, so a lone fragment here binds to a face that would probably be partly covered. Vibrations are taken on a rigid slab, so by the reduced mass the stretch of a bond to one of its N, other than H's, can be a quarter or more too low. The film is taken to be this form of the crystal, though it may grow in another, or be amorphous.", "method": "Plane-wave PAW DFT in our DFT code. rev-vdW-DF2 made the structures and vibrations, from starts that learned potentials proposed, and r²SCAN+rVV10, optB88-vdW and RPBE are single points on those structures. optB88-vdW is close kin to rev-vdW-DF2, so their agreement shows little, and RPBE has no dispersion, so it binds large fragments too weakly. A star marks what is adsorbed. Each fragment is alone in its cell on a clean face, where a film that grows is crowded and rough. Energies are electronic, with no zero-point energy unless they say so. The slab is Mo72N36, with its lowest 72 atoms held, in a cell of 1.08 nm² by 27.5 Å, with a dipole correction. Its k-mesh is 2×2 shifted for structures and 3×3 shifted for energies, which are extrapolated from a Gaussian smearing of 0.2 eV. Each energy had a search for lower electronic states. rev-vdW-DF2's also tested for a magnet, and the other methods have spin only where it found one. Wavenumbers are with the slab held still, so by the reduced mass the stretch of a bond to one of its atoms is too low, by up to about half where that atom is much the lighter. Reactants and products are each at their lowest found, and apart, from runs that aren't among those timed here. Atoms count as bonded within 1.22 times the sum of their covalent radii plus 0.1 Å, and hollows of different stacking aren't told apart.", "search": "The learned potential PET-MAD began 36 scans and 80 guesses with the bonds half made, and refined the lowest, which it also tried at 24 other places. Another learned potential climbed from 32 copies of the lowest tops. DFT tried 3 of the lowest paths, and a lower one may exist. Moves between sites and conformers are taken to be faster than the step. One calculator jumped between all these structures, which is the likely cause of any warning on its trajectory's energy.", "known_errors": ["Against 15 barriers of small molecules on Ru, Rh, Ir and NiAl, derived from measurements (three are those of functionals that match molecular beams, one of them RPBE), the mean absolute error was 0.41 eV (46% of the mean size) in rev-vdW-DF2, 0.50 (55%) in r²SCAN+rVV10, 0.35 (39%) in optB88-vdW and 0.16 (18%) in RPBE. On average rev-vdW-DF2 put the 7 from the gas 0.56 eV (77%) too low, the 5 splittings on the surface 0.29 eV (31%) too low and the 3 recombinations 0.28 eV (22%) too high. In rev-vdW-DF2, 29 differences between them of over 0.2 eV (0.87 on average) were 58% off, and 86% had the right sign. So rev-vdW-DF2 missed our pass mark (0.2 eV and 25%, with differences under 50% off and 85% right in sign). RPBE met it. Trends between faces are barely tested. No measured case had a halogen, a precursor or a large ligand, or was on Mo or a silicide.", "In all 26 whole reactions that were checked against tabulated enthalpies (of metal halides, carbonyls and RuO₄), all four methods put the way from the gaseous precursor to the film too far uphill, by a mean 1.6 to 1.9 eV a molecule (47% to 57% of the mean size). Their spread doesn't show this error, and how it's shared among the steps is unknown.", "A random 162 steps were searched again on PET-MAD alone, about three times as hard and from another seed. In rev-vdW-DF2 its top was over 0.1 eV lower (about 14% of a typical barrier) in 24, and that much higher in 11. Only 10 of the lower ones were converged saddles that lead to the products, and those were at most 0.5 eV lower.", "As a test of the program alone, VASP made r²SCAN+rVV10 single points on the same structures for 1099 steps of smaller fragments without spin. Its barriers differed from our DFT code's by a mean 0.004 eV (0.6% of their mean size), and by at most 0.03."], "outcome": "The top is a saddle that was converged on DFT's forces, with a negative curvature along its mode. DFT relaxations from its two sides gave the structures before and after it. Those could stop at 0.05 eV/Å, so either may be a shelf and no true minimum.", "top_above_the_reactants_eV": {"rev-vdW-DF2": 2.8, "r²SCAN+rVV10": 2.95, "optB88-vdW": 2.82, "RPBE": 2.48, "range": "0.47 eV, 17% of their mean size (0.15 eV without RPBE)"}, "reaction_energy_eV": {"rev-vdW-DF2": 2.47, "r²SCAN+rVV10": 2.63, "optB88-vdW": 2.49, "RPBE": 2.41, "range": "0.22 eV, 9% of their mean size (0.16 eV without RPBE)", "signs": "agree"}, "rates": {"about": "By transition-state theory, at kT/h over the highest in free energy of the top and the two sides, with no tunnelling, diffusion or count of equivalent paths. Where two fragments meet, a constant is per site, and is to be multiplied by both coverages. The adsorbate's atoms vibrate harmonically on a rigid slab, with imaginary modes and those under 50 cm⁻¹ raised to that, which understates the entropy of what is loosely bound.", "°C": [200, 300, 400], "forward": {"rev-vdW-DF2_zero_point_change_to_the_top_eV": -0.2, "rev-vdW-DF2_prefactor_over_the_top_at_300_°C_per_s": "4.8e+13", "log10_rate_constant_per_s": {"rev-vdW-DF2": [-14.1, -9.2, -5.7], "r²SCAN+rVV10": [-15.6, -10.5, -6.8], "optB88-vdW": [-14.3, -9.3, -5.8], "RPBE": [-10.6, -6.3, -3.3], "range": [5.0, 4.2, 3.5], "range_without_RPBE": [1.5, 1.3, 1.1]}}, "backward": {"rev-vdW-DF2_zero_point_change_to_the_top_eV": -0.03, "rev-vdW-DF2_prefactor_over_the_top_at_300_°C_per_s": "6.0e+12", "log10_rate_constant_per_s": {"rev-vdW-DF2": [9.6, 10.1, 10.5], "r²SCAN+rVV10": [9.6, 10.2, 10.6], "optB88-vdW": [9.6, 10.1, 10.5], "RPBE": [12.4, 12.5, 12.5], "range": [2.8, 2.4, 2.0], "range_without_RPBE": [0.0, 0.1, 0.1]}}}, "in_rev-vdW-DF2": {"apart": {"MoO(NH2)Cl2*": "Mo to 4 Mo; Cl to 1 Mo (×2); N to 1 Mo; O to 1 Mo", "MoO(HCl)(NH)Cl*": "Mo to 4 Mo; Cl to 1 Mo (×2); N to 1 Mo; O to 1 Mo"}, "along_the_path": {"before": {"eV_against_the_top_on_the_structures_mesh": -2.69, "parting_N4–H5_Å": 1.02, "forming_Cl3–H5_Å": 4.92, "bonded": "Mo to 4 Mo; Cl to 1 Mo (×2); N to 1 Mo; O to 1 Mo"}, "top": {"eV_against_the_top_on_the_structures_mesh": 0.0, "parting_N4–H5_Å": 1.55, "forming_Cl3–H5_Å": 1.43, "bonded": "Mo to 4 Mo; Cl to 1 Mo; N to 1 Mo; O to 1 Mo"}, "after": {"eV_against_the_top_on_the_structures_mesh": -0.19, "parting_N4–H5_Å": 3.68, "forming_Cl3–H5_Å": 1.3, "bonded": "Mo to 4 Mo; Cl to 1 Mo; N to 1 Mo; O to 1 Mo"}}, "at_the_top": {"bonds_to_the_slab_Å": {"Mo1–Mo(s)": [2.75, 2.77, 2.93, 3.03], "Cl2–Mo(s)": [2.49], "N4–Mo(s)": [2.04], "O7–Mo(s)": [2.05]}, "own_bonds_Å": {"Mo1–Cl2": 2.45, "Mo1–Cl3": 2.81, "Mo1–N4": 1.97, "Cl3–H5": 1.43, "N4–H6": 1.03, "Mo1–O7": 1.82}, "bader_charge_e": -1.07, "bader_charges_e": {"Mo1": 1.31, "Cl2": -0.58, "Cl3": -0.44, "N4": -1.15, "H5": 0.38, "H6": 0.36, "O7": -0.95}, "work_function_eV": {"clean": 4.15, "with_it": 4.7}, "d_band_centre_of_the_bonded_atoms_when_clean_eV": -0.3, "largest_move_of_a_slab_atom_Å": 0.15, "wavenumbers_cm-1": "418i 49 66 92 104 122 177 199 223 252 277 319 422 529 601 647 721 746 1057 1373 3289", "structure_Å": "Mo1 0.00 0.00 1.78; Cl2 -1.37 1.97 2.27; Cl3 -0.77 -0.52 4.43; N4 -1.45 -1.34 1.80; H5 -1.53 -0.88 3.27; H6 -1.17 -2.26 2.17; O7 1.50 -1.01 1.88; Mo(s) -1.41 -1.26 -0.25; Mo(s) 1.50 1.63 -0.29; Mo(s) -1.35 1.67 -0.20; Mo(s) 1.54 -1.20 -0.16"}}, "run_times": ["a search for a fragment's poses with the learned potential PET-MAD (115 atoms): 1,462 s on 16 vCPUs (Intel Xeon).", "a search for a step's saddles with the learned potential PET-MAD (115 atoms): 2,775 s on 16 vCPUs (Intel Xeon).", "rev-vdW-DF2 search for a saddle and its ends in our DFT code, with the learned potential PET-MAD choosing the steps, 2 runs (115 atoms): 1,018 to 4,243 s each on 16 vCPUs (AMD EPYC).", "rev-vdW-DF2 relaxation of a slab in our DFT code (108 atoms): 56 s on 16 vCPUs (AMD EPYC).", "rev-vdW-DF2 single point on a slab in our DFT code, with a search for lower electronic states, 3 runs (108 to 115 atoms): 31 to 1,487 s each on 16 vCPUs (AMD EPYC, Intel Xeon).", "r²SCAN+rVV10 single point on a slab in our DFT code, with a search for lower electronic states, 2 runs (108 to 115 atoms): 227 to 447 s each on 16 vCPUs (AMD EPYC, Intel Xeon).", "optB88-vdW single point on a slab in our DFT code, with a search for lower electronic states, 2 runs (108 to 115 atoms): 95 to 100 s each on 16 vCPUs (AMD EPYC, Intel Xeon).", "RPBE single point on a slab in our DFT code, with a search for lower electronic states, 2 runs (108 to 115 atoms): 79 to 122 s each on 16 vCPUs (AMD EPYC, Intel Xeon).", "searches for saddles and their ends with a learned potential, and not DFT (115 atoms): 42 s on one shared H100.", "rev-vdW-DF2 force constants of an adsorbate by finite differences in our DFT code, 2 runs (115 atoms): 396 to 487 s each on 16 vCPUs (AMD EPYC)."]}